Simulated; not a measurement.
{"formula": "CaYRh2Ga", "space_group": "Imm2", "property": "Bader charges", "method": {"name": "r²SCAN, with Bader's analysis of the density", "program": "our DFT code", "known_error": "In our tests on over 100 crystals, our DFT code's and VASP's mean charges of an element differed by 0.01 e in the median, and by about 0.3 e at most, in perchlorates, where our DFT code's match a calculation with all the electrons."}, "notes": ["A Bader charge is not an oxidation state: in a salt it's usually smaller, and in an alloy it also counts how the atoms share the space.", "Our own script averages the atoms' charges, and gives any maximum of the density on a bond between two like atoms of a non-metal or metalloid to those atoms.", "Electrons between the atoms, as in an electride, count as an atom's unless the density has a maximum there."], "values": {"mean_charges_e": {"Ca": 1.32, "Y": 1.63, "Rh": -1.44, "Ga": -0.07}, "mean_basin_volumes_Å3": {"Ca": 13.3, "Y": 16.4, "Rh": 25.9, "Ga": 18.8}}, "structure": {"cell": {"a": 4.026, "b": 5.831, "c": 8.553}, "sites": [["Ca", "2a", 0, 0, 0], ["Y", "2a", 0, 0, 0.3978], ["Rh", "4d", 0, 0.2568, 0.7052], ["Ga", "2b", 0, 0.5, 0.2007]], "relaxed_in": "r²SCAN", "starting_structure": "a calculated one from the Open Quantum Materials Database"}, "ground_state": {"method": "r²SCAN", "program": "our DFT code", "energy_above_hull_meV_per_atom": 16, "magnetic_order": "none"}, "run_times": {"this_property": ["Our DFT code, r²SCAN single point with Bader charges (5 atoms, 864 k-points): 31 s on 4 vCPUs (AMD EPYC)."]}}